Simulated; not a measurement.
{"series": "Binding of C₃H₂O₄²⁻, to give M(III) with 1 × malonate, at a net charge of +1", "what_changes": "the element M", "about": "These values are gathered from the members' own records, and the series may have further members that aren't given here. A pair of members is compared in the methods that have both. The methods disagree on it if two put it in opposite orders, each by more than any stated margin, and it's otherwise too close to tell if one is within that margin. Signs are counted likewise. A percentage is null where the mean size is within the margin. Agreement between methods doesn't show that they're right.", "quantities": [{"quantity": "log₁₀ K of binding, with 12 outer waters", "methods_and_checks": ["Single points in def2-TZVPD and SMD water, with any CCSD(T) in a local approximation (DLPNO) and near its basis limit, on B3LYP-D4's structures and vibrations of the lowest forms that a learned potential proposed, at 25 °C. Any CCSD(T) has ωB97M-V's outer waters. All methods share their arrangements, which scatter by about 6 kJ/mol a solute, so small differences between members may be chance. Against 553 binding constants that were measured, or follow from measured constants, ωB97M-V's values with 12 outer waters were 2.5 powers of ten off on average (50% of their mean size), with a mean error of +1.8. The other methods' average misses were: PBE0-D3(BJ) 3.3, r²SCAN-D4 2.9, CCSD(T) 2.5 (on 131). Between like-charged cases that differ only in the ion or the ligand, the 2741 changes were off by 67% of their measured mean size, and 92% of the 1754 of a power of ten or more had the right sign. Within one oxidation state, the 2708 changes were off by 67% of their measured mean size, and 92% of the 1736 of a power of ten or more had the right sign. The check of ωB97M-V, whose marks were 2 powers of ten, 50% and 85%, was missed."], "members": [{"member": "Al", "note": "[Al(H₂O)₆]³⁺ + C₃H₂O₄²⁻ ⇌ [Al(C₃H₂O₄)(H₂O)₄]⁺ + 2 H₂O.", "ωB97M-V": 10.9, "PBE0-D3(BJ)": 12.9, "r²SCAN-D4": 11.3, "CCSD(T)": 12.3}, {"member": "Sc", "note": "[Sc(H₂O)₇]³⁺ + C₃H₂O₄²⁻ ⇌ [Sc(C₃H₂O₄)(H₂O)₄]⁺ + 3 H₂O.", "ωB97M-V": 12.0, "PBE0-D3(BJ)": 16.2, "r²SCAN-D4": 13.3, "CCSD(T)": 14.3}, {"member": "Ti", "note": "[Ti(H₂O)₆]³⁺ + C₃H₂O₄²⁻ ⇌ [Ti(C₃H₂O₄)(H₂O)₄]⁺ + 2 H₂O.", "ωB97M-V": 10.2, "PBE0-D3(BJ)": 11.1, "r²SCAN-D4": 10.7}, {"member": "V", "note": "[V(H₂O)₆]³⁺ + C₃H₂O₄²⁻ ⇌ [V(C₃H₂O₄)(H₂O)₄]⁺ + 2 H₂O.", "ωB97M-V": 8.8, "PBE0-D3(BJ)": 10.5, "r²SCAN-D4": 10.1}, {"member": "Cr", "note": "[Cr(H₂O)₆]³⁺ + C₃H₂O₄²⁻ ⇌ [Cr(C₃H₂O₄)(H₂O)₄]⁺ + 2 H₂O.", "ωB97M-V": 13.6, "PBE0-D3(BJ)": 15.3, "r²SCAN-D4": 14.9}, {"member": "Mn", "note": "[Mn(H₂O)₆]³⁺ + C₃H₂O₄²⁻ ⇌ [Mn(C₃H₂O₄)(H₂O)₄]⁺ + 2 H₂O. Its record lists a doubt.", "ωB97M-V": 13.8, "PBE0-D3(BJ)": 14.8, "r²SCAN-D4": 14.4}, {"member": "Fe", "note": "[Fe(H₂O)₆]³⁺ + C₃H₂O₄²⁻ ⇌ [Fe(C₃H₂O₄)(H₂O)₄]⁺ + 2 H₂O.", "ωB97M-V": 12.4, "PBE0-D3(BJ)": 14.0, "r²SCAN-D4": 13.7}, {"member": "Co", "note": "[Co(H₂O)₆]³⁺ + C₃H₂O₄²⁻ ⇌ [Co(C₃H₂O₄)(H₂O)₄]⁺ + 2 H₂O. Its record lists a doubt.", "ωB97M-V": 14.2, "PBE0-D3(BJ)": 15.8, "r²SCAN-D4": 16.2, "CCSD(T)": 18.8}, {"member": "Ga", "note": "[Ga(H₂O)₆]³⁺ + C₃H₂O₄²⁻ ⇌ [Ga(C₃H₂O₄)(H₂O)₄]⁺ + 2 H₂O.", "ωB97M-V": 10.8, "PBE0-D3(BJ)": 12.6, "r²SCAN-D4": 11.6, "CCSD(T)": 13.9}, {"member": "Y", "note": "[Y(H₂O)₈]³⁺ + C₃H₂O₄²⁻ ⇌ [Y(C₃H₂O₄)(H₂O)₅]⁺ + 3 H₂O.", "ωB97M-V": 7.7, "PBE0-D3(BJ)": 11.6, "r²SCAN-D4": 8.9, "CCSD(T)": 10.3}, {"member": "Mo", "note": "[Mo(H₂O)₆]³⁺ + C₃H₂O₄²⁻ ⇌ [Mo(C₃H₂O₄)(H₂O)₄]⁺ + 2 H₂O.", "ωB97M-V": 15.7, "PBE0-D3(BJ)": 17.7, "r²SCAN-D4": 17.1}, {"member": "Ru", "note": "[Ru(H₂O)₆]³⁺ + C₃H₂O₄²⁻ ⇌ [Ru(C₃H₂O₄)(H₂O)₄]⁺ + 2 H₂O.", "ωB97M-V": 12.9, "PBE0-D3(BJ)": 14.3, "r²SCAN-D4": 14.5}, {"member": "Rh", "note": "[Rh(H₂O)₆]³⁺ + C₃H₂O₄²⁻ ⇌ [Rh(C₃H₂O₄)(H₂O)₄]⁺ + 2 H₂O.", "ωB97M-V": 14.7, "PBE0-D3(BJ)": 16.1, "r²SCAN-D4": 16.3, "CCSD(T)": 19.4}, {"member": "In", "note": "[In(H₂O)₆]³⁺ + C₃H₂O₄²⁻ ⇌ [In(C₃H₂O₄)(H₂O)₄]⁺ + 2 H₂O.", "ωB97M-V": 8.6, "PBE0-D3(BJ)": 9.9, "r²SCAN-D4": 9.2, "CCSD(T)": 11.3}, {"member": "La", "note": "[La(H₂O)₉]³⁺ + C₃H₂O₄²⁻ ⇌ [La(C₃H₂O₄)(H₂O)₈]⁺ + H₂O.", "ωB97M-V": 5.6, "PBE0-D3(BJ)": 7.3, "r²SCAN-D4": 6.7}, {"member": "Ce", "note": "[Ce(H₂O)₈]³⁺ + C₃H₂O₄²⁻ ⇌ [Ce(C₃H₂O₄)(H₂O)₈]⁺.", "ωB97M-V": 4.1, "PBE0-D3(BJ)": 3.1, "r²SCAN-D4": 4.7}, {"member": "Ir", "note": "[Ir(H₂O)₆]³⁺ + C₃H₂O₄²⁻ ⇌ [Ir(C₃H₂O₄)(H₂O)₄]⁺ + 2 H₂O.", "ωB97M-V": 13.5, "PBE0-D3(BJ)": 15.3, "r²SCAN-D4": 15.1, "CCSD(T)": 17.5}, {"member": "Au", "note": "[Au(H₂O)₄]³⁺ + C₃H₂O₄²⁻ ⇌ [Au(C₃H₃O₄)(OH)(H₂O)₂]⁺ + H₂O.", "ωB97M-V": 14.2, "PBE0-D3(BJ)": 14.1, "r²SCAN-D4": 13.9, "CCSD(T)": 18.5}], "agreement": {"margin": 0.5, "all methods": {"on_each_member's_sign": {"agree": 18, "disagree": 0}, "on_each_pair's_order": {"agree": 122, "disagree": 10, "too_close_to_tell": 21}}, "PBE0-D3(BJ) against ωB97M-V": {"on_each_member's_sign": {"agree": 18, "disagree": 0}, "on_each_pair's_order": {"agree": 124, "disagree": 9, "too_close_to_tell": 20}, "mean_difference": 1.61, "mean_absolute_difference_as_percent_of_the_mean_size": 15.3, "mean_absolute_difference_in_changes_between_members_as_percent_of_their_mean_size": 32.2}, "r²SCAN-D4 against ωB97M-V": {"on_each_member's_sign": {"agree": 18, "disagree": 0}, "on_each_pair's_order": {"agree": 134, "disagree": 3, "too_close_to_tell": 16}, "mean_difference": 1.05, "mean_absolute_difference_as_percent_of_the_mean_size": 9.6, "mean_absolute_difference_in_changes_between_members_as_percent_of_their_mean_size": 17.2}, "CCSD(T) against ωB97M-V": {"on_each_member's_sign": {"agree": 9, "disagree": 0}, "on_each_pair's_order": {"agree": 31, "disagree": 0, "too_close_to_tell": 5}, "mean_difference": 3.3, "mean_absolute_difference_as_percent_of_the_mean_size": 27.9, "mean_absolute_difference_in_changes_between_members_as_percent_of_their_mean_size": 45.8}}}, {"quantity": "log₁₀ K of binding, with no outer waters", "methods_and_checks": ["Single points in def2-TZVPD and SMD water, with any CCSD(T) in a local approximation (DLPNO) and near its basis limit, on B3LYP-D4's structures and vibrations of the lowest forms that a learned potential proposed, at 25 °C. Each species' form was chosen by ωB97M-V, allowing for outer waters, and so needn't be its lowest without them, or in another method. Against 553 binding constants that were measured, or follow from measured constants, ωB97M-V's values with no outer waters were 9.3 powers of ten off on average (185% of their mean size), with a mean error of +9.3. The other methods' average misses were: PBE0-D3(BJ) 10.0, r²SCAN-D4 10.1, LC-ωPBE-D3(BJ) 10.4, CCSD(T) 9.1 (on 188). Between like-charged cases that differ only in the ion or the ligand, the 2741 changes were off by 121% of their measured mean size, and 93% of the 1754 of a power of ten or more had the right sign. Within one oxidation state, the 2708 changes were off by 120% of their measured mean size, and 93% of the 1736 of a power of ten or more had the right sign. The check of ωB97M-V, whose marks were 2 powers of ten, 50% and 85%, was missed."], "members": [{"member": "Al", "note": "[Al(H₂O)₆]³⁺ + C₃H₂O₄²⁻ ⇌ [Al(C₃H₂O₄)(H₂O)₄]⁺ + 2 H₂O.", "ωB97M-V": 25.5, "PBE0-D3(BJ)": 25.8, "r²SCAN-D4": 25.3, "LC-ωPBE-D3(BJ)": 25.9, "CCSD(T)": 27.0}, {"member": "Sc", "note": "[Sc(H₂O)₇]³⁺ + C₃H₂O₄²⁻ ⇌ [Sc(C₃H₂O₄)(H₂O)₄]⁺ + 3 H₂O.", "ωB97M-V": 22.3, "PBE0-D3(BJ)": 24.0, "r²SCAN-D4": 22.7, "LC-ωPBE-D3(BJ)": 24.0, "CCSD(T)": 24.6}, {"member": "Ti", "note": "[Ti(H₂O)₆]³⁺ + C₃H₂O₄²⁻ ⇌ [Ti(C₃H₂O₄)(H₂O)₄]⁺ + 2 H₂O.", "ωB97M-V": 24.7, "PBE0-D3(BJ)": 25.7, "r²SCAN-D4": 26.4, "LC-ωPBE-D3(BJ)": 25.0}, {"member": "V", "note": "[V(H₂O)₆]³⁺ + C₃H₂O₄²⁻ ⇌ [V(C₃H₂O₄)(H₂O)₄]⁺ + 2 H₂O.", "ωB97M-V": 26.1, "PBE0-D3(BJ)": 27.0, "r²SCAN-D4": 27.6, "LC-ωPBE-D3(BJ)": 26.4}, {"member": "Cr", "note": "[Cr(H₂O)₆]³⁺ + C₃H₂O₄²⁻ ⇌ [Cr(C₃H₂O₄)(H₂O)₄]⁺ + 2 H₂O.", "ωB97M-V": 27.4, "PBE0-D3(BJ)": 28.3, "r²SCAN-D4": 28.9, "LC-ωPBE-D3(BJ)": 28.0}, {"member": "Mn", "note": "[Mn(H₂O)₆]³⁺ + C₃H₂O₄²⁻ ⇌ [Mn(C₃H₂O₄)(H₂O)₄]⁺ + 2 H₂O. Its record lists a doubt.", "ωB97M-V": 33.3, "PBE0-D3(BJ)": 34.6, "r²SCAN-D4": 35.9, "LC-ωPBE-D3(BJ)": 34.1}, {"member": "Fe", "note": "[Fe(H₂O)₆]³⁺ + C₃H₂O₄²⁻ ⇌ [Fe(C₃H₂O₄)(H₂O)₄]⁺ + 2 H₂O.", "ωB97M-V": 27.9, "PBE0-D3(BJ)": 29.0, "r²SCAN-D4": 30.2, "LC-ωPBE-D3(BJ)": 28.6}, {"member": "Co", "note": "[Co(H₂O)₆]³⁺ + C₃H₂O₄²⁻ ⇌ [Co(C₃H₂O₄)(H₂O)₄]⁺ + 2 H₂O. Its record lists a doubt.", "ωB97M-V": 30.5, "PBE0-D3(BJ)": 31.7, "r²SCAN-D4": 33.2, "LC-ωPBE-D3(BJ)": 31.5, "CCSD(T)": 35.1}, {"member": "Ga", "note": "[Ga(H₂O)₆]³⁺ + C₃H₂O₄²⁻ ⇌ [Ga(C₃H₂O₄)(H₂O)₄]⁺ + 2 H₂O.", "ωB97M-V": 24.9, "PBE0-D3(BJ)": 25.2, "r²SCAN-D4": 25.1, "LC-ωPBE-D3(BJ)": 25.3, "CCSD(T)": 28.0}, {"member": "Y", "note": "[Y(H₂O)₈]³⁺ + C₃H₂O₄²⁻ ⇌ [Y(C₃H₂O₄)(H₂O)₅]⁺ + 3 H₂O.", "ωB97M-V": 14.6, "PBE0-D3(BJ)": 16.0, "r²SCAN-D4": 14.6, "LC-ωPBE-D3(BJ)": 15.9, "CCSD(T)": 17.3}, {"member": "Mo", "note": "[Mo(H₂O)₆]³⁺ + C₃H₂O₄²⁻ ⇌ [Mo(C₃H₂O₄)(H₂O)₄]⁺ + 2 H₂O.", "ωB97M-V": 24.0, "PBE0-D3(BJ)": 25.2, "r²SCAN-D4": 25.4, "LC-ωPBE-D3(BJ)": 24.3}, {"member": "Ru", "note": "[Ru(H₂O)₆]³⁺ + C₃H₂O₄²⁻ ⇌ [Ru(C₃H₂O₄)(H₂O)₄]⁺ + 2 H₂O.", "ωB97M-V": 26.9, "PBE0-D3(BJ)": 28.0, "r²SCAN-D4": 29.0, "LC-ωPBE-D3(BJ)": 27.1}, {"member": "Rh", "note": "[Rh(H₂O)₆]³⁺ + C₃H₂O₄²⁻ ⇌ [Rh(C₃H₂O₄)(H₂O)₄]⁺ + 2 H₂O.", "ωB97M-V": 28.2, "PBE0-D3(BJ)": 29.5, "r²SCAN-D4": 30.8, "LC-ωPBE-D3(BJ)": 28.7, "CCSD(T)": 32.9}, {"member": "In", "note": "[In(H₂O)₆]³⁺ + C₃H₂O₄²⁻ ⇌ [In(C₃H₂O₄)(H₂O)₄]⁺ + 2 H₂O.", "ωB97M-V": 20.6, "PBE0-D3(BJ)": 21.0, "r²SCAN-D4": 21.1, "LC-ωPBE-D3(BJ)": 21.0, "CCSD(T)": 23.4}, {"member": "La", "note": "[La(H₂O)₉]³⁺ + C₃H₂O₄²⁻ ⇌ [La(C₃H₂O₄)(H₂O)₈]⁺ + H₂O.", "ωB97M-V": 8.7, "PBE0-D3(BJ)": 9.3, "r²SCAN-D4": 9.9, "LC-ωPBE-D3(BJ)": 8.2}, {"member": "Ce", "note": "[Ce(H₂O)₈]³⁺ + C₃H₂O₄²⁻ ⇌ [Ce(C₃H₂O₄)(H₂O)₈]⁺.", "ωB97M-V": 11.1, "PBE0-D3(BJ)": 11.0, "r²SCAN-D4": 12.9, "LC-ωPBE-D3(BJ)": 9.5}, {"member": "Ir", "note": "[Ir(H₂O)₆]³⁺ + C₃H₂O₄²⁻ ⇌ [Ir(C₃H₂O₄)(H₂O)₄]⁺ + 2 H₂O.", "ωB97M-V": 26.9, "PBE0-D3(BJ)": 28.0, "r²SCAN-D4": 28.9, "LC-ωPBE-D3(BJ)": 27.3, "CCSD(T)": 30.9}, {"member": "Au", "note": "[Au(H₂O)₄]³⁺ + C₃H₂O₄²⁻ ⇌ [Au(C₃H₃O₄)(OH)(H₂O)₂]⁺ + H₂O.", "ωB97M-V": 43.2, "PBE0-D3(BJ)": 44.6, "r²SCAN-D4": 45.9, "LC-ωPBE-D3(BJ)": 42.6, "CCSD(T)": 47.6}], "agreement": {"margin": 0.5, "all methods": {"on_each_member's_sign": {"agree": 18, "disagree": 0}, "on_each_pair's_order": {"agree": 140, "disagree": 2, "too_close_to_tell": 11}}, "PBE0-D3(BJ) against ωB97M-V": {"on_each_member's_sign": {"agree": 18, "disagree": 0}, "on_each_pair's_order": {"agree": 144, "disagree": 0, "too_close_to_tell": 9}, "mean_difference": 0.95, "mean_absolute_difference_as_percent_of_the_mean_size": 3.9, "mean_absolute_difference_in_changes_between_members_as_percent_of_their_mean_size": 6.3}, "r²SCAN-D4 against ωB97M-V": {"on_each_member's_sign": {"agree": 18, "disagree": 0}, "on_each_pair's_order": {"agree": 143, "disagree": 1, "too_close_to_tell": 9}, "mean_difference": 1.5, "mean_absolute_difference_as_percent_of_the_mean_size": 6.1, "mean_absolute_difference_in_changes_between_members_as_percent_of_their_mean_size": 13.2}, "LC-ωPBE-D3(BJ) against ωB97M-V": {"on_each_member's_sign": {"agree": 18, "disagree": 0}, "on_each_pair's_order": {"agree": 145, "disagree": 0, "too_close_to_tell": 8}, "mean_difference": 0.367, "mean_absolute_difference_as_percent_of_the_mean_size": 2.7, "mean_absolute_difference_in_changes_between_members_as_percent_of_their_mean_size": 9.0}, "CCSD(T) against ωB97M-V": {"on_each_member's_sign": {"agree": 9, "disagree": 0}, "on_each_pair's_order": {"agree": 35, "disagree": 1}, "mean_difference": 3.34, "mean_absolute_difference_as_percent_of_the_mean_size": 12.7, "mean_absolute_difference_in_changes_between_members_as_percent_of_their_mean_size": 15.4}}}, {"quantity": "the product's shortest bond from the centre to that ligand, in Å", "methods_and_checks": ["B3LYP-D4 in C-PCM water, with no outer waters. Each species' form was chosen by ωB97M-V, allowing for outer waters, and so needn't be its lowest without them, or in another method."], "members": [{"member": "Al", "note": "In [Al(C₃H₂O₄)(H₂O)₄]⁺.", "B3LYP-D4": 1.828}, {"member": "Sc", "note": "In [Sc(C₃H₂O₄)(H₂O)₄]⁺.", "B3LYP-D4": 2.015}, {"member": "Ti", "note": "In [Ti(C₃H₂O₄)(H₂O)₄]⁺.", "B3LYP-D4": 1.93}, {"member": "V", "note": "In [V(C₃H₂O₄)(H₂O)₄]⁺.", "B3LYP-D4": 1.922}, {"member": "Cr", "note": "In [Cr(C₃H₂O₄)(H₂O)₄]⁺.", "B3LYP-D4": 1.906}, {"member": "Mn", "note": "In [Mn(C₃H₂O₄)(H₂O)₄]⁺.", "B3LYP-D4": 1.867}, {"member": "Fe", "note": "In [Fe(C₃H₂O₄)(H₂O)₄]⁺.", "B3LYP-D4": 1.919}, {"member": "Co", "note": "In [Co(C₃H₂O₄)(H₂O)₄]⁺.", "B3LYP-D4": 1.854}, {"member": "Ga", "note": "In [Ga(C₃H₂O₄)(H₂O)₄]⁺.", "B3LYP-D4": 1.914}, {"member": "Y", "note": "In [Y(C₃H₂O₄)(H₂O)₅]⁺.", "B3LYP-D4": 2.247}, {"member": "Mo", "note": "In [Mo(C₃H₂O₄)(H₂O)₄]⁺.", "B3LYP-D4": 2.046}, {"member": "Ru", "note": "In [Ru(C₃H₂O₄)(H₂O)₄]⁺.", "B3LYP-D4": 1.97}, {"member": "Rh", "note": "In [Rh(C₃H₂O₄)(H₂O)₄]⁺.", "B3LYP-D4": 1.982}, {"member": "In", "note": "In [In(C₃H₂O₄)(H₂O)₄]⁺.", "B3LYP-D4": 2.12}, {"member": "La", "note": "In [La(C₃H₂O₄)(H₂O)₈]⁺.", "B3LYP-D4": 2.571}, {"member": "Ce", "note": "In [Ce(C₃H₂O₄)(H₂O)₈]⁺.", "B3LYP-D4": 2.474}, {"member": "Ir", "note": "In [Ir(C₃H₂O₄)(H₂O)₄]⁺.", "B3LYP-D4": 2.01}, {"member": "Au", "note": "In [Au(C₃H₃O₄)(OH)(H₂O)₂]⁺.", "B3LYP-D4": 1.974}]}]}